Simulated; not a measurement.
{"formula": "BaB6", "space_group": "Pm-3m", "property": "relaxed structure and ground state", "method": {"name": "r²SCAN0", "program": "dft", "in_general": "The crystal is relaxed with density functional theory in a plane-wave PAW code, using r²SCAN0, a hybrid of r²SCAN with a quarter of exact exchange, with spin. DFT starts from a learned potential's guess (PET-MAD or PET-OMat) where that lies near the starting structure, and from the starting structure too where the guess goes far. A few collinear magnetic orders are tried wherever a moment survives, and the relaxation keeps the starting symmetry unless such an order lowers it. All this is at 0 K, for perfectly ordered crystals, without zero-point energy, spin–orbit coupling, a Hubbard U or long-range dispersion forces. Here r²SCAN relaxes each crystal first and searches its magnetic orders. r²SCAN0 then relaxes it again on a coarser k-mesh, and its energy is corrected to the usual mesh by the change that r²SCAN shows between the two. In HSE06, where we tested it, that leaves an error of about 2 meV per atom in an insulator, and up to 20 in a metal. Where both functionals give a crystal no moments and a gap of over 0.15 eV, and r²SCAN shows that the coarser mesh displaces its structure, that is corrected in the same way."}, "values": {"volume_Å3_per_atom": 11.02, "density_g_per_cm3": 4.35, "formation_energy_eV_per_atom": -0.516, "band_gap_eV": 1.12, "least_direct_gap_eV": 1.12, "magnetic_order": "none"}, "structure": {"cell": {"a": 4.257}, "sites": [["Ba", "1a", 0, 0, 0], ["B", "6f", 0.2065, 0.5, 0.5]], "relaxed_in": "r²SCAN0", "starting_structure": "a measured one from the Crystallography Open Database", "before_relaxation": {"space_group": "Pm-3m", "cell": {"a": 4.268}, "sites": [["Ba", "1a", 0, 0, 0], ["B", "6f", 0.207, 0.5, 0.5]]}}, "measured": ["Measured at an unlisted temperature: a = 4.268 Å (Comptes Rendus Hebdomadaires des Seances de l'Academie des Sciences 234, 2621, 1952; COD 1009052). The relaxed volume is 0.8% smaller. In the measured cell, the relaxed fractional coordinates put every atom within 0.01 Å of its measured place."], "notes_on_the_results": {"notes": ["Relaxed BaB₆: space group Pm-3m, 7 atoms in the primitive cell, 11.02 Å³ per atom, 4.35 g/cm³", "Neighbours: Ba has 24 B at 3.14 Å. B has 5 B (1 at 1.76 and 4 at 1.77 Å) and 4 Ba at 3.14 Å.", "Formation energy: −0.516 eV per atom, from bcc Ba (space group Im-3m) and α-rhombohedral B (space group R-3m).", "Magnetism: no moments.", "r²SCAN had relaxed the crystal to 11.10 Å³ per atom.", "Band gap (r²SCAN0): 1.12 eV, direct, at X. On this structure r²SCAN's gap is 0.06 eV, and direct."]}, "run_times": {"this_calculation": ["r²SCAN single point, 9 runs (7 atoms): from 2 s (128 k-points, light settings) to 7 s (108 k-points, spin-polarised) on 4 vCPUs (Intel Xeon), summing to 31 s.", "r²SCAN relaxation, 2 runs (7 atoms, 4 steps): 7 s (500 k-points) and 13 s (256 k-points) on 4 vCPUs (Intel Xeon).", "r²SCAN0 relaxation (7 atoms, 5×5×5 k-mesh, 4 steps): 15 s on 16 vCPUs (AMD EPYC).", "r²SCAN single point with band energies, 3 runs (7 atoms, 9×9×9 k-mesh): from 3 s (bands at 11 k-points) to 6 s (bands at 118 k-points) on 4 vCPUs (Intel Xeon), summing to 13 s.", "r²SCAN0 single point (7 atoms, 256 k-points): 10 s on 16 vCPUs (Intel Xeon).", "Together these used 11 vCPU-minutes."]}}